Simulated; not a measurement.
{"formula": "Ni15PdSb4", "space_group": "P4/mmm", "property": "magnetocrystalline anisotropy and orbital moments", "method": {"name": "r²SCAN with spin–orbit coupling, in the projected form, by second variation, summed by tetrahedra, without the spins' canting", "program": "dft", "known_error": "On 20 ferromagnetic metals in our tests, given their measured structures and orders, it had the measured easy direction for 16 and the anisotropy constant within a factor of two for 10, but another order can reverse its sign. r²SCAN has no unique form for spins that can tilt. On 60 random magnets with small cells, in the DFT code but with smearing, older PAW data and coarser k-meshes, the spin–orbit part in its multicollinear form, which we trust less, differed from the projected form's by a median of 21%, and had the other sign for 6."}, "notes": ["The anisotropy is for 0 K, and includes the dipolar energy. We haven't tested the orbital moments against measurements.", "An element's sites are numbered as they come in the structure.", "The remaining notes are on the crystal's structure and ground state.", "r²SCAN can give a metal moments that are too large, or that the real one lacks, and can choose the wrong order."], "caution": "Some of these results are doubtful; see the notes after them.", "values": {"anisotropy_constant_MJ_per_m3": -0.032, "anisotropy_energy_meV_per_magnetic_atom": -0.05, "easy_plane_at_right_angles_to": "c", "direction_is_clear_of_the_k_point_error": false, "spin_magnetisation_T": 0.08, "orbital_moments_μB": {"spins along c": {"Ni1": 0.052, "Ni2": 0.003, "Ni3": 0.002, "Ni5": 0.034, "Ni6": 0.016, "Pd": 0.027}, "spins along a": {"Ni1": 0.063, "Ni2": 0.003, "Ni3": 0.007, "Ni5": 0.029, "Ni6": 0.009, "Pd": 0.018}}}, "structure": {"cell": {"a": 3.682, "c": 18.296}, "sites": [["Ni", "1a", 0, 0, 0], ["Ni", "2e", 0, 0.5, 0.5], ["Ni", "2g", 0, 0, 0.2011], ["Ni", "2g", 0, 0, 0.4003], ["Ni", "4i", 0, 0.5, 0.0968], ["Ni", "4i", 0, 0.5, 0.2987], ["Pd", "1c", 0.5, 0.5, 0], ["Sb", "2h", 0.5, 0.5, 0.194], ["Sb", "2h", 0.5, 0.5, 0.3983]], "relaxed_in": "r²SCAN", "starting_structure": "a calculated one from the Alexandria database"}, "ground_state": {"method": "r²SCAN", "program": "dft", "energy_above_hull_meV_per_atom": 64, "magnetic_order": "ferromagnetic", "kind_of_order_is_decided_in_this_method": false}, "notes_on_the_results": {"notes": ["Spin–orbit coupling is added to the collinear state by second variation. In r²SCAN the spin moments within atomic spheres are Ni1 0.86, Ni3 −0.04, Ni5 0.42, Ni6 −0.14, Pd 0.17 μB. The magnetic atoms are taken to be those of Ni1.", "The spins come out lying in the plane at right angles to c. Along c they cost 0.050 meV per magnetic atom more, so K = −0.0321 MJ/m³, to within about 0.0324 from the k-points and how they are summed. K is too near its error, so which direction is easier isn't settled.", "In meV per magnetic atom, the energy along a less that along c is made of +0.072 from spin–orbit coupling in second variation with smearing, −0.100 from removing the smearing and −0.022 from the dipolar fields between the atoms (without a sample's shape). Half the change in each element's spin–orbit energy is Ni +0.017, Pd +0.108, Sb −0.039. That splits what two elements cause together equally between them, and would add up to the first part if second order were exact. The shares leave out what removing the smearing adds, so they are at best a rough guide to which element causes the anisotropy.", "Orbital moments are means over a site's atoms, projected on orthogonalised (Löwdin) atomic orbitals, in second variation, and positive where parallel to the atom's spin.", "The anisotropy field 2|K|/M would be 0.96 T, but no field, magnetic hardness or energy product is given as a value, since K's sign isn't settled.", "The dipolar part is summed over the spin density of the run without spin–orbit coupling. It leaves out each atom's field on itself, taking an atom to be all the points that lie nearest to it.", "In its projected form, r²SCAN sees the spin density only along the direction that is being tested, so a tilt of the spins away from that direction has no exchange field. Symmetry lets the spins cant when they lie along some of these directions. The projected form leaves out the energy of that canting, which can exceed the whole anisotropy, and reverse its sign.", "The finest k-mesh has 1,296 points. The directions' energies are summed on it by tetrahedra, which have no smearing but converge more slowly with the k-mesh. The density, the spin and orbital moments and the elements' shares have a Gaussian smearing of 0.1 eV. The PAW data and the cutoff, of 528 eV, are the defaults of the DFT code.", "The remaining notes are on the crystal's structure and ground state.", "The magnetic order is undecided, since the lowest states are too close to rank with confidence."]}, "run_times": {"this_property": ["r²SCAN single point (20 atoms, 162 k-points, spin-polarised): 69 s on 8 vCPUs (Intel Xeon).", "NumPy and SciPy, dipolar sum over the spin density: 14 s on 8 vCPUs (Intel Xeon).", "r²SCAN single point with force-theorem magnetic anisotropy, continued from the converged state, 2 runs (20 atoms, 162 k-points, spin-polarised): 3.3 min and 10 min (1,296-point k-mesh for the non-self-consistent bands) on 8 vCPUs (Intel Xeon).", "Together these used 2.0 vCPU-hours."]}}